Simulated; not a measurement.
{"formula": "Sc6NS5", "space_group": "C2/m", "property": "electric field gradients and quadrupole couplings", "method": {"name": "r²SCAN", "program": "dft", "known_error": "In our tests on 74 crystals, 83 quadrupole couplings of various elements lay typically 10% from the measured ones, and within 25% four times in five, though small ones can be far off."}, "notes": ["The gradients are for atoms at rest. Vzz is the tensor's principal value of largest size. A coupling is the size of eQVzz/h, for the isotope's tabulated quadrupole moment Q (Stone, IAEA, INDC(NDS)-0833, 2021). A site's number counts its element's sites in the structure's order."], "caution": "Some of these results are doubtful; see the notes after them.", "values": {"sites": {"Sc1": {"Vzz_1e21_V_per_m2": -0.54, "asymmetry": 0.86, "Vzz_axis": "towards a neighbouring N", "isotope": "45Sc", "quadrupole_coupling_size_MHz": 2.88, "highest_NQR_line_MHz": 0.569}, "Sc2": {"Vzz_1e21_V_per_m2": -0.56, "asymmetry": 0.57, "Vzz_axis": "towards a neighbouring N", "isotope": "45Sc", "quadrupole_coupling_size_MHz": 2.97, "highest_NQR_line_MHz": 0.616}, "N": {"Vzz_1e21_V_per_m2": 0.13, "asymmetry": 0.31, "isotope": "14N", "quadrupole_coupling_size_MHz": 0.065, "highest_NQR_line_MHz": 0.054}, "S1": {"Vzz_1e21_V_per_m2": -2.23, "asymmetry": 0.44, "isotope": "33S", "quadrupole_coupling_size_MHz": 3.74, "highest_NQR_line_MHz": 1.93}, "S2": {"Vzz_1e21_V_per_m2": -1.37, "asymmetry": 0.07, "isotope": "33S", "quadrupole_coupling_size_MHz": 2.3, "highest_NQR_line_MHz": 1.15}, "S3": {"Vzz_1e21_V_per_m2": -1.39, "asymmetry": 0.13, "isotope": "33S", "quadrupole_coupling_size_MHz": 2.32, "highest_NQR_line_MHz": 1.17}}}, "structure": {"cell": {"a": 6.263, "b": 10.847, "c": 6.259, "beta": 109.44}, "sites": [["Sc", "4i", 0.2235, 0, 0.7746], ["Sc", "8j", 0.2235, 0.149, 0.2233], ["N", "2a", 0, 0, 0], ["S", "2d", 0, 0.5, 0.5], ["S", "4g", 0, 0.3336, 0], ["S", "4h", 0, 0.1714, 0.5]], "relaxed_in": "r²SCAN", "starting_structure": "a calculated one from the Alexandria database"}, "ground_state": {"method": "r²SCAN", "program": "dft", "energy_above_hull_meV_per_atom": 52, "magnetic_order": "none"}, "notes_on_the_results": {"notes": ["At N, S1, S2 and S3, a coarser mesh of k-points may change the gradient by up to a quarter, or by 0.04 × 10²¹ V/m² where it is small.", "Where the asymmetry is near 1, Vzz's sign and axis say little."]}, "run_times": {"this_property": ["r²SCAN single point with electric field gradients, 2 runs (12 atoms): 11 s (8×8×8 k-mesh) and 19 s (10×10×10 k-mesh) on 16 vCPUs (AMD EPYC)."]}}